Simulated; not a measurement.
{"formula": "SrPt(PO4)2", "space_group": "C2/c", "property": "band gap under pressure", "method": {"name": "r²SCAN, from cells of slightly less and more volume with the shape and atoms relaxed, at 0 K", "program": "dft", "known_error": "In our tests of r²SCAN on nine mostly stiff crystals without moments, the gap's dE/d ln V was on average 1.0 eV from the measured one and its dE/dP 7 meV per GPa, though a soft crystal's error per GPa can be many times that."}, "notes": ["The slopes leave out spin–orbit coupling, which can change them.", "The remaining notes are on the crystal's structure and ground state.", "In our tests on compounds of Rh, Ir, Pd, Pt or Au with oxygen or a halogen, the gap in r²SCAN was typically 30 to 50% narrower than HSE06's, which may itself be too wide."], "structure": {"cell": {"a": 16.495, "b": 5.166, "c": 7.994, "beta": 115.53}, "sites": [["Sr", "4e", 0, 0.6855, 0.25], ["Pt", "4c", 0.25, 0.25, 0], ["P", "8f", 0.1463, 0.2407, 0.2633], ["O", "8f", 0.0545, 0.2783, 0.1058], ["O", "8f", 0.1429, 0.0224, 0.8594], ["O", "8f", 0.1594, 0.4621, 0.4072], ["O", "8f", 0.2289, 0.2368, 0.2246]], "relaxed_in": "r²SCAN", "starting_structure": "a guess, made by putting other elements into another crystal's structure, and relaxing or resizing it with learned potentials"}, "values": {"gap_slope_with_pressure_meV_per_GPa": 21.2, "gap_slope_with_log_volume_eV": -1.56, "least_direct_gap_slope_with_log_volume_eV": -1.87, "hydrostatic_bulk_modulus_GPa": 73.6}, "ground_state": {"method": "r²SCAN", "program": "dft", "energy_above_hull_meV_per_atom": 0, "band_gap_eV": 2.09, "band_gap_with_spin_orbit_eV": 2.16, "magnetic_order": "none"}, "notes_on_the_results": {"notes": ["With 2% less and more volume (steps of 0.02 in ln V), and the shape and atoms relaxed, the pressure changes by +1.51 and −1.44 GPa, which is a bulk modulus of 73.6 GPa. Each 1% of volume changes a by 0.59%, b by 0.06% and c by 0.53%, and the angles too.", "The r²SCAN gap changes by +34 meV when squeezed and by −29 meV when stretched, so dE/d ln V is −1.56 eV and dE/dP is 21.2 meV per GPa.", "The least direct gap changes by +37 meV when squeezed and by −38 meV when stretched, so its dE/d ln V is −1.87 eV and its dE/dP is 25.4 meV per GPa."]}, "run_times": {"this_property": ["r²SCAN relaxation in a fixed cell, 9 runs (24 atoms, 135 k-points): from 15 s (3 steps) to 28 s (6 steps) on 16 vCPUs (AMD EPYC), summing to 3.1 min.", "r²SCAN single point with band energies, 3 runs (24 atoms, 36 k-points, bands at 51 k-points): 10 to 11 s each on 16 vCPUs (AMD EPYC), summing to 31 s.", "Together these used 58 vCPU-minutes."]}}